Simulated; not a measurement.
{"formula": "La2CuN2", "space_group": "I4/mmm", "property": "Bader charges", "method": {"name": "r²SCAN, with Bader's analysis of the density", "program": "our DFT code", "known_error": "In our tests on over 100 crystals, our DFT code's and VASP's mean charges of an element differed by 0.01 e in the median, and by about 0.3 e at most, in perchlorates, where our DFT code's match a calculation with all the electrons."}, "notes": ["A Bader charge is not an oxidation state: in a salt it's usually smaller, and in an alloy it also counts how the atoms share the space.", "Our own script averages the atoms' charges, and gives any maximum of the density on a bond between two like atoms of a non-metal or metalloid to those atoms.", "Electrons between the atoms, as in an electride, count as an atom's unless the density has a maximum there."], "values": {"mean_charges_e": {"La": 1.66, "Cu": -0.02, "N": -1.65}, "mean_basin_volumes_Å3": {"La": 20.4, "Cu": 17.6, "N": 14.2}}, "structure": {"cell": {"a": 3.787, "c": 12.125}, "sites": [["La", "4e", 0, 0, 0.3513], ["Cu", "2a", 0, 0, 0], ["N", "4e", 0, 0, 0.155]], "relaxed_in": "r²SCAN", "starting_structure": "a calculated one from the Alexandria database"}, "ground_state": {"method": "r²SCAN", "program": "our DFT code", "energy_above_hull_meV_per_atom": 57, "magnetic_order": "none"}, "run_times": {"this_property": ["Our DFT code, r²SCAN single point with Bader charges (5 atoms, 972 k-points): 10 s on 4 vCPUs (AMD EPYC)."]}}